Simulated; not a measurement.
{"step": "CCHCHO* → CCHCO* + H*", "face": "Co(0001)", "about": "Part of a network of reactions for the thermal atomic layer deposition of Co on itself. The slab was cut from the crystal at rev-vdW-DF2's lattice (a = 2.478, c = 4.003 Å), and is 6.0 Å thick, with its lowest 50% of atoms held. It's a magnet in rev-vdW-DF2, with up to 1.7 μB on an atom, and the learned potentials that proposed its structures take no spin. In rev-vdW-DF2's tests of this slab with Cl, CO and an adatom, a finer k-mesh than the energies' moved an energy of adsorption by up to 0.02 eV (1.2%), a wider cell (where the site was the same) by 0.01 eV (0.7%), and more held layers by 0.02 eV (0.9%), where the percentages are of those energies' mean size. r²SCAN+rVV10 makes the clean slab a stronger magnet than rev-vdW-DF2 does (1.80 μB an atom against 1.67), and can stand apart on it: counted from CH₄ and H₂, it puts a C atom 0.67 eV higher, against at most 0.13 on the pure metals without spin.", "method": "Plane-wave PAW DFT in our DFT code. rev-vdW-DF2 made the structures and vibrations, from starts that learned potentials proposed, and r²SCAN+rVV10, optB88-vdW and RPBE are single points on those structures. optB88-vdW is close kin to rev-vdW-DF2, so their agreement shows little, and RPBE has no dispersion, so it binds large fragments too weakly. A star marks what is adsorbed. Each fragment is alone in its cell on a clean face, where a film that grows is crowded and rough. Energies are electronic, with no zero-point energy unless they say so. The slab is Co64, with its lowest 32 atoms held, in a cell of 0.85 nm² by 22.5 Å, with a dipole correction. Its k-mesh is 2×2 shifted for structures and 3×3 shifted for energies, which are extrapolated from a Gaussian smearing of 0.2 eV. Each energy had a search for lower electronic states. rev-vdW-DF2's also tested for a magnet, and the other methods have spin only where it found one. Wavenumbers are with the slab held still, so by the reduced mass the stretch of a bond to one of its atoms is too low, by up to about half where that atom is much the lighter. Reactants and products are each at their lowest found, and apart, from runs that aren't among those timed here. Atoms count as bonded within 1.22 times the sum of their covalent radii plus 0.1 Å, and hollows of different stacking aren't told apart.", "search": "The learned potential PET-MAD began 18 scans and 40 guesses with the bonds half made, and refined the lowest, which it also tried at 24 other places. Another learned potential climbed from 32 copies of the lowest tops. DFT tried 2 of the lowest paths, and a lower one may exist. Moves between sites and conformers are taken to be faster than the step. One calculator jumped between all these structures, which is the likely cause of any warning on its trajectory's energy.", "known_errors": ["Against 15 barriers of small molecules on Ru, Rh, Ir and NiAl, derived from measurements (three are those of functionals that match molecular beams, one of them RPBE), the mean absolute error was 0.41 eV (46% of the mean size) in rev-vdW-DF2, 0.50 (55%) in r²SCAN+rVV10, 0.35 (39%) in optB88-vdW and 0.16 (18%) in RPBE. On average rev-vdW-DF2 put the 7 from the gas 0.56 eV (77%) too low, the 5 splittings on the surface 0.29 eV (31%) too low and the 3 recombinations 0.28 eV (22%) too high. In rev-vdW-DF2, 29 differences between them of over 0.2 eV (0.87 on average) were 58% off, and 86% had the right sign. So rev-vdW-DF2 missed our pass mark (0.2 eV and 25%, with differences under 50% off and 85% right in sign). RPBE met it. Trends between faces are barely tested. No measured case had a halogen, a precursor or a large ligand, or was on Mo or a silicide.", "A random 162 steps were searched again on PET-MAD alone, about three times as hard and from another seed. In rev-vdW-DF2 its top was over 0.1 eV lower (about 14% of a typical barrier) in 24, and that much higher in 11. Only 10 of the lower ones were converged saddles that lead to the products, and those were at most 0.5 eV lower.", "As a test of the program alone, VASP made r²SCAN+rVV10 single points on the same structures for 1099 steps of smaller fragments without spin. Its barriers differed from our DFT code's by a mean 0.004 eV (0.6% of their mean size), and by at most 0.03."], "outcome": "The top is a saddle that was converged on DFT's forces, with a negative curvature along its mode. DFT relaxations from its two sides gave the structures before and after it. Those could stop at 0.05 eV/Å, so either may be a shelf and no true minimum.", "top_above_the_reactants_eV": {"rev-vdW-DF2": 0.48, "r²SCAN+rVV10": 0.57, "optB88-vdW": 0.64, "RPBE": 0.73, "range": "0.25 eV, 41% of their mean size (0.16 eV without RPBE)"}, "reaction_energy_eV": {"rev-vdW-DF2": 0.0, "r²SCAN+rVV10": 0.09, "optB88-vdW": 0.14, "RPBE": 0.23, "range": "0.23 eV, 200% of their mean size (0.14 eV without RPBE)", "signs": "too near zero to tell"}, "rates": {"about": "By transition-state theory, at kT/h over the highest in free energy of the top and the two sides, with no tunnelling, diffusion or count of equivalent paths. Where two fragments meet, a constant is per site, and is to be multiplied by both coverages. The adsorbate's atoms vibrate harmonically on a rigid slab, with imaginary modes and those under 50 cm⁻¹ raised to that, which understates the entropy of what is loosely bound.", "°C": [200, 300, 400], "forward": {"rev-vdW-DF2_zero_point_change_to_the_top_eV": -0.17, "rev-vdW-DF2_prefactor_over_the_top_at_300_°C_per_s": "2.7e+12", "log10_rate_constant_per_s": {"rev-vdW-DF2": [9.0, 9.7, 10.1], "r²SCAN+rVV10": [8.1, 8.9, 9.5], "optB88-vdW": [7.4, 8.3, 9.0], "RPBE": [6.4, 7.5, 8.3], "range": [2.6, 2.2, 1.8], "range_without_RPBE": [1.6, 1.4, 1.1]}}, "backward": {"rev-vdW-DF2_zero_point_change_to_the_top_eV": -0.02, "rev-vdW-DF2_prefactor_over_the_top_at_300_°C_per_s": "8.7e+12", "log10_rate_constant_per_s": {"rev-vdW-DF2": [8.0, 8.9, 9.5], "r²SCAN+rVV10": [7.9, 8.9, 9.5], "optB88-vdW": [7.8, 8.7, 9.4], "RPBE": [7.8, 8.7, 9.4], "range": [0.2, 0.2, 0.1], "range_without_RPBE": [0.2, 0.2, 0.1]}}}, "in_rev-vdW-DF2": {"apart": {"CCHCHO*": "C to 3 Co; C to 1 Co; O to 1 Co", "CCHCO*": "C to 3 Co (×2); C to 1 Co; O to 1 Co", "H*": "H to 3 Co"}, "along_the_path": {"before": {"eV_against_the_top_on_the_structures_mesh": -0.25, "parting_C4–H5_Å": 1.16, "bonded": "C to 3 Co (×2); C to 1 Co; H to 1 Co; O to 1 Co"}, "top": {"eV_against_the_top_on_the_structures_mesh": 0.0, "parting_C4–H5_Å": 1.58, "bonded": "C to 3 Co (×2); C to 1 Co; H to 1 Co; O to 1 Co"}, "after": {"eV_against_the_top_on_the_structures_mesh": -0.51, "parting_C4–H5_Å": 2.71, "bonded": "C to 3 Co (×2); C to 1 Co; H to 3 Co; O to 1 Co"}}, "at_the_top": {"bonds_to_the_slab_Å": {"C1–Co(s)": [1.85, 1.86, 1.94], "C2–Co(s)": [2.09], "C4–Co(s)": [1.96, 2.17, 2.3], "H5–Co(s)": [1.54], "O6–Co(s)": [1.98]}, "own_bonds_Å": {"C1–C2": 1.41, "C2–H3": 1.1, "C2–C4": 1.45, "C4–O6": 1.29}, "bader_charge_e": -1.11, "bader_charges_e": {"C1": -0.51, "C2": -0.08, "H3": 0.08, "C4": 0.51, "H5": -0.06, "O6": -1.05}, "work_function_eV": {"clean": 5.21, "with_it": 5.12}, "d_band_centre_of_the_bonded_atoms_when_clean_eV": -1.39, "moment_of_the_cell_μB": {"clean": 106.89, "with_it": 104.07}, "largest_move_of_a_slab_atom_Å": 0.12, "wavenumbers_cm-1": "761i 163 213 269 303 408 448 500 526 560 628 787 1024 1124 1282 1299 1772 3039", "structure_Å": "C1 0.00 0.00 1.19; C2 0.84 -0.77 2.03; H3 1.46 -0.36 2.83; C4 1.03 -2.14 1.61; H5 -0.36 -2.90 1.55; O6 2.02 -2.87 2.00; Co(s) 1.37 -0.71 0.01; Co(s) 0.07 1.47 0.08; Co(s) -1.24 -0.72 0.01; Co(s) 2.59 -2.91 0.10; Co(s) 0.05 -2.86 0.07"}}, "run_times": ["a search for a fragment's poses with the learned potential PET-MAD (70 atoms): 829 s on 16 vCPUs (Intel Xeon).", "a search for a step's saddles with the learned potential PET-MAD (70 atoms): 544 s on 16 vCPUs (AMD EPYC).", "rev-vdW-DF2 search for a saddle and its ends in our DFT code, with the learned potential PET-MAD choosing the steps (70 atoms): 894 s on 16 vCPUs (AMD EPYC).", "rev-vdW-DF2 relaxation of a slab in our DFT code (64 atoms): 82 s on 16 vCPUs (Intel Xeon).", "rev-vdW-DF2 single point on a slab in our DFT code, with a search for lower electronic states, 3 runs (64 to 70 atoms): 138 to 294 s each on 16 vCPUs (Intel Xeon).", "r²SCAN+rVV10 single point on a slab in our DFT code, with a search for lower electronic states, 2 runs (64 to 70 atoms): 241 to 585 s each on 16 vCPUs (AMD EPYC, Intel Xeon).", "optB88-vdW single point on a slab in our DFT code, with a search for lower electronic states, 2 runs (64 to 70 atoms): 158 to 277 s each on 16 vCPUs (AMD EPYC, Intel Xeon).", "RPBE single point on a slab in our DFT code, with a search for lower electronic states, 2 runs (64 to 70 atoms): 124 to 454 s each on 16 vCPUs (AMD EPYC, Intel Xeon).", "searches for saddles and their ends with a learned potential, and not DFT (70 atoms): 10 s on one shared H100.", "rev-vdW-DF2 force constants of an adsorbate by finite differences in our DFT code (70 atoms): 703 s on 16 vCPUs (AMD EPYC)."]}